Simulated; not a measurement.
{"formula": "AlBr3", "space_group": "P2_1/c", "property": "relaxed structure and ground state", "method": {"name": "rVV10", "program": "VASP 6.6.1", "in_general": "The crystal is relaxed with density functional theory in VASP, a plane-wave PAW code, using rVV10, a nonlocal van der Waals functional, with spin. DFT starts from a learned potential's guess (PET-MAD or PET-OMat) where that lies near the starting structure, and from the starting structure too where the guess goes far. A few collinear magnetic orders are tried wherever a moment survives, and the relaxation keeps the starting symmetry unless such an order lowers it. All this is at 0 K, for perfectly ordered crystals, without zero-point energy, spin–orbit coupling or a Hubbard U. VASP gives the energies, forces and stresses, and our own optimiser moves the atoms and the cell, with the stress corrected for the finite cutoff."}, "structure": {"cell": {"a": 7.49, "b": 6.865, "c": 10.037, "beta": 96.65}, "sites": [["Al", "4e", 0.2035, 0.0971, 0.0497], ["Br", "4e", 0.0787, 0.5719, 0.3443], ["Br", "4e", 0.2525, 0.0846, 0.5061], ["Br", "4e", 0.4141, 0.5897, 0.6713]], "relaxed_in": "rVV10", "starting_structure": "a measured one from the Crystallography Open Database", "before_relaxation": {"space_group": "P2_1/c", "cell": {"a": 7.525, "b": 7.095, "c": 10.301, "beta": 96.45}, "sites": [["Al", "4e", 0.1975, 0.0918, 0.0508], ["Br", "4e", 0.0815, 0.5686, 0.3537], ["Br", "4e", 0.2499, 0.1075, 0.5096], ["Br", "4e", 0.4007, 0.5847, 0.6676]]}}, "values": {"volume_Å3_per_atom": 32.04, "density_g_per_cm3": 3.46, "formation_energy_eV_per_atom": -1.06, "band_gap_eV": 3.45, "least_direct_gap_eV": 3.45, "magnetic_order": "none"}, "measured": ["Measured at 293 K: a = 7.525 Å, b = 7.095 Å, c = 10.301 Å and β = 96.45° (Acta Chemica Scandinavica, 1997; COD 1557154). The relaxed volume is 6.2% smaller. In the measured cell, the relaxed fractional coordinates put every atom within 0.17 Å of its measured place. One Al atom's 4 nearest Br in the measured crystal lie at a mean of 2.32 Å, and in the relaxed one the same atoms lie at a mean of 2.37 Å. Either the calculation or the measurement may be at fault, since published coordinates are often much less sure than the cell."], "notes_on_the_results": {"notes": ["Relaxed AlBr₃: space group P2_1/c, 16 atoms in the primitive cell, 32.04 Å³ per atom, 3.46 g/cm³", "Neighbours: Al has 4 Br at 2.27 to 2.48 Å [AlBr₄ tetrahedron, angles 94 to 122°]. Br1 has 2 Al at 2.45 and 2.48 Å (86° apart). Br2 has 1 Al at 2.27 Å. Br3 has 1 Al at 2.28 Å. The shortest Al–Al distance is 3.37 Å.", "The strongest bonds, judged by their lengths, form separate Al₂Br₆ groups, and the shortest contact between those is Al–Br at 3.82 Å.", "Formation energy: −1.060 eV per atom, from fcc Al (space group Fm-3m) and solid Br₂ (space group Cmce).", "Magnetism: no moments survive from a start with parallel spins.", "Band gap (rVV10): 3.45 eV, direct, at Γ. The valence bands are as high at a point near k = (0, 0.25, 0), to within 0.01 eV. Here k is in the reciprocal axes of the conventional cell."]}, "run_times": {"this_calculation": ["VASP, rVV10 single point (16 atoms, 8 k-points, spin-polarised, light settings): 36 s on 32 vCPUs (AMD EPYC).", "The learned potential PET-OMat, finite-difference Hessian to precondition DFT's relaxation, 2 runs (16 atoms): 8 to 9 s each on 4 vCPUs (Intel Xeon).", "VASP, rVV10 relaxation, 2 runs (16 atoms): 2.6 min (48 k-points, 3 steps) and 4.3 min (8 k-points, 8 steps) on 32 vCPUs (AMD EPYC).", "VASP, rVV10 single point with band energies (16 atoms, 18 k-points, bands at 85 k-points): 1.8 min on 32 vCPUs (AMD EPYC).", "Together these used 5.0 vCPU-hours."]}}